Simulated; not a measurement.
{"formula": "Hg2(AsO4)F", "space_group": "C2/c", "property": "point defect", "of": {"defect": "Hg vacancy", "site": ["Hg", "8f", 0.1518, 0.3871, 0.8414]}, "method": {"name": "r²SCAN supercell at one k-point, searched from several starting structures in PBEsol, corrected for its size, and set against HSE06's band edges", "program": "VASP 6.6.1, with our DFT code for the band edges and the permittivity, and pydefect 0.10.1 for the correction", "known_error": "This sort of defect wasn't checked systematically, but donors' levels deeper than 0.1 eV were 0.4 eV from measured ones on average, and anion vacancies' 0.6 eV, and localised holes were up to 0.8 eV too deep; formation energies were 0.5 eV off for Schottky and Frenkel pairs, nearly all in halides, and a like calculation of neutral oxygen vacancies was 0.8 eV off."}, "notes": ["At a charge of 0 or above, the vacancy's holes can bond the anions around it in many ways. So further starting structures brought those anions together, or moved one towards the empty site. The most promising new structures, if any, were also relaxed in r²SCAN, and count where it finds them clearly lower. A still lower one isn't ruled out.", "Only the nearest neighbours are listed, so longer bonds may be left out.", "The remaining notes are on the crystal's structure and ground state.", "The gap in r²SCAN is typically 20 to 30% too narrow, by our tests."], "caution": "Some of these results are doubtful; see the notes after them.", "values": {"host_band_gap_eV": 2.21, "stable_charges": null, "transition_levels": [{"charges": "+1/0", "above_valence_band_eV": null, "below_conduction_band_eV": null}, {"charges": "0/-1", "above_valence_band_eV": null, "below_conduction_band_eV": null}, {"charges": "-1/-2", "above_valence_band_eV": 1.13, "below_conduction_band_eV": 1.07, "kind": "hole localised at the defect"}], "formation_energy_with_fermi_level_at_valence_band_top_eV": {"+1": 2.96, "0": null, "-1": 4.4, "-2": 5.53}, "formation_energy_with_fermi_level_in_mid_gap_eV": null, "growth_for_these_energies": {"chemical_potentials_from_elements_at_0_K_eV": {"Hg": -0.44}, "in_equilibrium_with": ["solid Hg₃(AsO₄)₂ from the Materials Project", "solid HgF from the Materials Project", "solid HgAs₂O₆ from the Materials Project"]}, "unpaired_electrons": {"+1": 1, "0": 0, "-1": 1, "-2": 0}}, "structure": {"cell": {"a": 14.915, "b": 6.748, "c": 11.815, "beta": 124.04}, "sites": [["Hg", "8f", 0.0527, 0.2473, 0.4868], ["Hg", "8f", 0.1518, 0.3871, 0.8414], ["As", "8f", 0.1777, 0.1076, 0.3053], ["O", "8f", 0.0852, 0.0593, 0.1381], ["O", "8f", 0.1358, 0.2995, 0.3575], ["O", "8f", 0.1878, 0.0847, 0.904], ["O", "8f", 0.2034, 0.3414, 0.6752], ["F", "8f", 0.0124, 0.4147, 0.8913]], "relaxed_in": "r²SCAN", "starting_structure": "a guess, made by putting other elements into another crystal's structure, and relaxing or resizing it with learned potentials"}, "ground_state": {"method": "r²SCAN", "program": "our DFT code", "energy_above_hull_meV_per_atom": 0, "magnetic_order": "none"}, "notes_on_the_results": {"notes": ["Charges from +2 to −2 were calculated, in a supercell of 96 atoms whose images lie 11.8 Å apart. There, at one mean-value k-point, away from Γ, VASP relaxed 41 defect structures with PBEsol, and then, with r²SCAN, the best at each charge that the defect held. A relaxation stops, often at its first step in the second functional, once it is predicted to gain under 4 meV more in the first or 8 meV in the second, and that gain is counted. One that runs out of steps may have up to 50 meV left. The size correction (after Kumagai and Oba) uses a static permittivity of 10.7 to 15.9 by axis. Of two sites it is on the one that is lowest at a charge of −2, by 0.07 eV in PBEsol. Its other charges were started only there, and on another site its levels may differ.", "Aligned by the mean electrostatic potential, HSE06's valence-band top lies 0.70 eV below r²SCAN's, and its conduction-band bottom 0.39 eV above r²SCAN's, whose gap is 1.11 eV with the supercell's settings. These values leave out spin–orbit coupling, which narrows the ground state's gap by 0.05 eV. Unless it is said below, a deep level stays put while those edges move, so its depth changes by that edge's shift.", "The charges' crossing (+1/−2) lies 0.86 eV above the valence-band top. At the level (−1/−2) the hole is localised on and around one Hg (one with 3 O neighbours). Its energy is taken from the orbital that it empties, in the distorted cell with that orbital filled, since r²SCAN would spread it out, and moves with the valence-band top from r²SCAN to HSE06. In our tests holes that spread this far over their neighbours came out 0.2 to 0.3 eV too deep in a cell of the usual size.", "At a charge of −2, its 4 nearest O (at first 2.13 to 2.60 Å away) move by up to 0.1 Å outwards and 0.1 Å inwards, and its 2 nearest F (at first 2.46 Å away) move by 0.1 to 0.6 Å outwards. At a charge of +1, with one unpaired electron and 89% of the atoms' spin on two O, one O atom nearby moves 2.3 Å towards the site, and then has 1 As at 1.67 Å and 1 Hg at 2.15 Å, while one other O atom moves 2.1 Å, and two O have formed a bond of 1.33 Å. At a charge of −1 the defect has the localised hole. 34% of its orbital is on one Hg, with 44% in all on three O and 6% on one F nearby. The Hg's 3 bonds to O, of 2.13 to 2.36 Å, shorten by between 0.04 and 0.15 Å. Farther out, one F at 2.62 Å moves most, by 0.33 Å inwards.", "At a charge of 0 it or the atoms near it can rearrange, but the best such structure that was found misses being stable by 0.30 eV where it comes nearest: one O atom nearby moves 1.4 Å, and then has 1 O at 1.49 Å, while one other O atom moves 0.8 Å towards the site.", "By these energies the crystal can't form from F₂ and O₂ at 1000 K and 1 bar (−1.09 eV for F and −1.10 eV for O), so the growth that needs the least of those gases is taken, whether or not it is the best.", "The following capture's numbers are only for information, and aren't settled, since the carrier is loosely trapped, and in GaN such a one's emission came out 0.8 eV too low. At a charge of −1 the defect can capture an electron from the conduction-band bottom, which frees 1.07 eV. The atoms then move, by 4.4 amu^½ Å in mass-weighted distance, and give 0.85 eV to phonons, so the emission peaks at 0.22 eV. Of that relaxation, 0.29 eV is the correction for the cell's size, mostly for the ions' polarisation beyond it. The motion and its forces are only those within the cell. By the forces that set off that motion, the phonons' mean energy is 66 meV, and so the Huang–Rhys factor is 13. That makes the band 0.56 eV wide at half its height in the cold, and 0.60 eV at 300 K. The two states' parabolas cross 0.01 eV up, which is the classical barrier to capture without light. Any error in HSE06's gap passes into these energies.", "These further numbers aren't settled. A state at a charge of +2 isn't counted, since this method can't put a further, loosely held hole on the same footing as the trapped first one. If it is counted, then by r²SCAN's own states, at +2, +1, 0 and −2, without the trapped one, (+2/+1) lies 0.06 eV above the valence-band top.", "The closed shell at a charge of 0 came out unstable beside a stable open one, from whose structure it wasn't started. So a lower form or spin of it may have been missed, and its energy and levels aren't settled. That charge may be the lowest in mid-gap, so the energy there isn't settled. Whether the perfect crystal traps a hole as deeply isn't known.", "These numbers aren't settled, and are only for information. The charges that came out stable are +1, −1 and −2. With the Fermi level at the valence-band top, the formation energy came out at 3.98 eV at a charge of 0. Counted from the valence-band top, the runs put the level (+1/−1) at 0.72 eV. In mid-gap the formation energy came out at 3.30 eV."]}, "run_times": {"this_property": ["Our DFT code, r²SCAN single point (32 atoms, 24 k-points): 27 s on 4 vCPUs (Intel Xeon).", "Our DFT code, r²SCAN single point (32 atoms, 72 k-points): 18 s on 16 vCPUs (Intel Xeon).", "Our DFT code, HSE06 single point with band energies (32 atoms, 45 k-points, bands at 1 k-point): 8.7 min on 32 vCPUs (Intel Xeon).", "Our DFT code, r²SCAN single point with band energies (32 atoms, 45 k-points, bands at 4 k-points): 13 s on 16 vCPUs (AMD EPYC).", "Our DFT code, r²SCAN DFPT Γ-point phonons, permittivity and Born charges with their ground state (32 atoms, 60 k-points, further k-points of its own for the field's response): 14 min on 16 vCPUs (Intel Xeon).", "pydefect, finite-size charge corrections, 35 runs: 2 to 6 s each on 4 vCPUs, summing to 83 s.", "Its runs, timed or not, include those on the perfect crystal, and any on an element, but not those behind its hull of competing phases."]}}